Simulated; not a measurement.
{"formula": "BaTh2NpN5", "space_group": "Immm", "property": "band gap", "method": {"name": "HSE06, without phonons or spin–orbit coupling", "program": "dft", "known_error": "We have no test on such magnets, and in our tests on four magnetic dioxides of actinides HSE06 missed the measured gap by 0.3 eV on average."}, "notes": ["Whether the gap is direct is judged in the zone of the magnetic cell, which is twice as large as the crystal's primitive cell and folds its bands.", "Spin–orbit coupling, which is left out, splits the 5f bands of neptunium, and may change this gap markedly.", "HSE06 with spin–orbit coupling isn't set up here for magnets.", "The remaining notes are on the crystal's structure and ground state.", "A partly filled 5f shell has several states in r²SCAN, and a calculation can end in one that is up to 0.1 eV per atom above the lowest, with another gap and another ranking of the magnetic orders.", "The ground state's moments on neptunium are the spins alone, without the orbital moments that spin–orbit coupling brings. The real moments on neptunium, and their order, may be quite different, or they may vanish.", "r²SCAN puts the filled 5f levels of neptunium too high and the empty ones too low, so the real gap may be much wider than r²SCAN's.", "r²SCAN can choose the wrong magnetic order, or give one to a crystal that really has none."], "values": {"band_gap_eV": 1.53, "gap_type": "direct", "least_direct_gap_eV": 1.53, "band_gap_with_spin_orbit_eV": null}, "structure": {"cell": {"a": 4.121, "b": 6.256, "c": 12.275}, "sites": [["Ba", "2a", 0, 0, 0], ["Th", "4j", 0.5, 0, 0.2804], ["Np", "2c", 0.5, 0.5, 0], ["N", "2d", 0.5, 0, 0.5], ["N", "8l", 0, 0.229, 0.3516]], "relaxed_in": "r²SCAN", "starting_structure": "a calculated one from the Alexandria database"}, "ground_state": {"method": "r²SCAN", "program": "dft", "energy_above_hull_meV_per_atom": 22, "band_gap_eV": 0.11, "band_gap_with_spin_orbit_eV": 0.0, "magnetic_order": "antiferromagnetic"}, "run_times": {"this_property": ["HSE06 single point with band energies (18 atoms, 3×3×3 k-mesh, bands at 6 k-points, spin-polarised): 9.2 min on 16 vCPUs (Intel Xeon).", "PBEsol+U single point, 3 runs (18 atoms, 8 k-points, spin-polarised): 7 to 56 s each on 4 vCPUs (AMD EPYC), summing to 75 s.", "PBEsol+U search for the lowest filling of the orbitals (18 atoms, 8 k-points, spin-polarised, light settings): 11 s on 4 vCPUs (AMD EPYC).", "HSE06 single point with band energies, with its SCF unconverged, 2 runs (18 atoms, 3×3×3 k-mesh, bands at 6 k-points, spin-polarised): 2.9 to 3.2 min each on 16 vCPUs.", "Together these used 4.2 vCPU-hours."]}}